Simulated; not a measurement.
{"property": "formation energy and charge levels of a defect in a 2D semiconductor or insulator", "host": "monolayer HfS₂ (1T)", "formula": "HfS2", "defect": "Ir on a site of Hf", "symbol": "Ir_Hf", "series": ["Atoms on a site of Hf, in monolayer HfS₂, with what is put in changing", "Monolayers with Ir on the site of a cation, with the host changing"], "method": "Plane-wave PAW DFT in our DFT code, on a free-standing monolayer that repeats only in its plane, with no symmetry and no vibrations. r²SCAN+rVV10 made 54 rough relaxations in a cell of 36 sites at one k-point, from different sites, remade bonds, random moves and net spins, and from the lowest neutral shapes among 120 relaxations in a learned potential. The search had no starts from the learned potential PET-MAD. In 3,051 other cases its starts gave a neutral form over 0.1 eV (4% of a typical gap) below the other first starts' in 1.0%, and such a form of another defect in 2.4%. That test covered only neutral states. r²SCAN+rVV10 relaxed the lowest few at each charge in the main cell of 108 sites at Γ, and HSE06, which has no dispersion here, relaxed the lowest few of those, and each charge's shape at the next. r²SCAN+rVV10 also tried HSE06's lowest. rev-vdW-DF2 relaxed only r²SCAN+rVV10's lowest, or failing that HSE06's. Each of these three functionals has its own lattice, which is held. Forces were brought under 0.025 eV/Å. The charges from −2 to +2 were tried. The screened hybrid is a single point on HSE06's structure. It is r²SCAN with a share of exact exchange that follows the sheet's calculated screening, from 10% at short range to 100% at long range. Spin–orbit coupling is only in the values that name it, which are single points with any moment along the normal. Each listed charge's lowest state in the main cell was tested by our DFT code's search for lower electronic states. A charged cell is corrected to a lone defect by our own form of the dielectric-slab correction (after Komsa and others, Phys. Rev. X 4, 031044), with r²SCAN+rVV10's static polarisabilities and the far atoms' potentials.", "lab_check_and_known_error": "This kind missed its lab check for levels, sites and ionisation energies, and passed it for the type of doping. The levels were measured by tunnelling in Mo and W dichalcogenides on substrates, while these sheets are free, and are themselves uncertain by 0.1 to 0.35 eV. With spin–orbit shifts added, HSE06's one-electron levels missed 21 measured depths by 0.30 eV on average (14% of the gap, against a mark of 10%), mostly by being shallower, and ordered 87% of clearly different pairs rightly. Its charge transition levels missed 12 by 0.29 eV (15%), the screened hybrid's by 0.27 (14%), and both ordered only 55% rightly. HSE06 had the measured type of doping in 24 of 26 cases, and the site, shape or spin in 10 of 14, some of them measured on thicker crystals, and two hosts' ionisation energies missed by 3% on average. Before doubtful measurements were set aside those were 25 of 29, 10 of 15 and, for three hosts, 6%. No formation energy was checked against a measurement. In r²SCAN+rVV10, and mostly in Mo and W dichalcogenides, a cell about twice as large moved formation energies and levels by 0.02 eV on average (under 1% of the mean energy or gap), though a shallow carrier's can move by 0.2. In that functional VASP repeated 49 formation energies to 0.02 eV on average (0.7% of their mean size), and 99 levels to under 0.01 eV (0.3% of the gap). In 59 cases from across this kind, a search with three times the starts found an HSE06 state that was over 0.1 eV lower (4% of a typical gap) at 10 of 195 charges, by up to 0.85 eV, though at none in a Mo or W dichalcogenide.", "definitions": "A defect counts as named while its guests stay near their sites and no other atom leaves its own by most of a bond. Other defects of the same atoms, such as swaps, weren't searched in full. Charge transition levels are thermodynamic, between the lowest shapes and spins found at each charge, and include the weakly screened energy of charging a sheet in vacuum. Of the band gaps, only the screened hybrid's and G₀W₀'s have that energy too, so a level just beyond another method's edge (a negative depth) can be inside a free sheet's gap. The screened hybrid's depths can be a few tenths of an eV too large, as its gap is mostly wider than G₀W₀'s and lacks spin–orbit coupling. A substrate or a dielectric would narrow the gap, and make donors and acceptors shallower. A carrier spreads over the cell if its mean weight on the outer half of the atoms is over 60% of that on all. A charge that is only such a carrier isn't counted, and a method that doesn't hold a charge has no value for its levels. A defect that is positive at mid-gap acts as a donor, and one that is negative as an acceptor, while a neutral one may still be a deep trap. There two charges are given where a level lies within 0.1 eV, and a neutral defect's spread carrier counts as given up. The screening length is 2π times the in-plane polarisability. One-electron levels are Kohn–Sham eigenvalues above that method's valence band, aligned by the far atoms with no charge correction. They're among the ten bands on either side of the last filled one, less those that spread over the cell. Without spin or spin–orbit coupling each holds two electrons. HSE06's solid reservoirs have r²SCAN+rVV10's cells, which are scaled to its own minimum unless they hold layers, chains or molecules. In a limit that is rich in one of the host's elements, the monolayer sets the other's, and no further compound is considered. A method in which the monolayer is unstable against its elements has no such limits. Heights count from the bent sheet, and nearest atoms are in Å from the defect's middle, with z along the normal. Moments are Hirshfeld's. A small v is a vacancy.", "notes": ["HSE06 suits metals poorly, so its formation energies that rest on metallic Ir are less sure, though the levels don't rest on that. In HSE06, r²SCAN+rVV10 and rev-vdW-DF2 that metal has a cohesion of about 6.4, 7.6 and 7.7 eV an atom.", "At the charge +2, HSE06 didn't hold a further hole at the defect.", "In r²SCAN+rVV10 the level to the charge -2 lies well inside the conduction band, and isn't listed."], "host_values": {"lattice_constants_Å": {"HSE06": [3.649], "r²SCAN+rVV10": [3.633], "rev-vdW-DF2": [3.629]}, "bonds_in_HSE06_Å": {"Hf–S": [2.55]}, "band_gap_eV": {"HSE06": 2.18, "screened hybrid": 3.05, "r²SCAN+rVV10": 1.63, "rev-vdW-DF2": 1.22, "r²SCAN+rVV10 with spin–orbit coupling": 1.56, "G₀W₀ from r²SCAN, on HSE06's structure": 3.04}, "valence_band_from_the_vacuum_eV": {"HSE06": -7.06, "screened hybrid": -7.5, "r²SCAN+rVV10": -6.71, "rev-vdW-DF2": -6.52, "r²SCAN+rVV10 with spin–orbit coupling": -6.64}, "static_screening_length_in_r²SCAN+rVV10_Å": 101.8, "carriers_trapped_by_the_perfect_sheet": {"about": "In the same cells and methods, the sheet with no defect was searched for a pair of holes or of electrons that traps itself, from joined atoms and broken bonds, and in HSE06 for a single carrier, from a few distortions. A positive depth means that they are lower trapped than in the band, and a negative one that the state is metastable. No barrier to trapping was calculated, and none of this was checked against a measurement.", "states": [{"carriers": "two holes", "structure_in_HSE06": "Of the host's atoms, these have drawn together: S–S from 3.65 to 2.09 Å. Of the host's atoms, these have drawn apart: Hf–S from 2.55 to 3.66 Å (×2). The sheet bends by 0.2 Å across the cell.", "transition": "(+2/0)", "above_the_valence_band_eV": {"HSE06": -0.27, "screened hybrid": 0.06, "r²SCAN+rVV10": -0.7}}]}, "formation_energy_eV_per_formula_unit": {"HSE06": -5.32, "r²SCAN+rVV10": -5.21, "rev-vdW-DF2": -4.72}}, "formation_energy_when_neutral_eV": {"caution": "Some of these results are doubtful; see the notes after them.", "from fcc Ir and hcp Hf": {"HSE06": 5.23, "r²SCAN+rVV10": 5.46, "rev-vdW-DF2": 4.91}, "on the two limits": "They are lower bounds, since a guest's own compounds with the host's elements may form first, which can raise them by several eV.", "Hf-rich, with Ir from fcc Ir": {"HSE06": 5.23, "r²SCAN+rVV10": 5.46, "rev-vdW-DF2": 4.91}, "S-rich, with Ir from fcc Ir": {"HSE06": -0.08, "r²SCAN+rVV10": 0.25, "rev-vdW-DF2": 0.19}, "notes_on_the_results": {"caution": ["In rev-vdW-DF2 a carrier spreads over the cell, unlike in HSE06."]}}, "charge_with_the_Fermi_level_at_mid_gap": {"HSE06": "-1", "screened hybrid": "-1", "r²SCAN+rVV10": "-1", "rev-vdW-DF2": "-1"}, "charges_stable_within_the_gap": {"HSE06": [0, -1], "screened hybrid": [1, 0, -1]}, "charge_transition_levels": [{"transition": "(+1/0)", "from_the_vacuum_eV": {"HSE06": -7.15, "screened hybrid": -7.13, "r²SCAN+rVV10": -6.88}, "above_the_valence_band_eV": {"HSE06": -0.1, "screened hybrid": 0.36, "r²SCAN+rVV10": -0.17}, "below_the_conduction_band_eV": {"HSE06": 2.28, "screened hybrid": 2.69, "r²SCAN+rVV10": 1.79}, "notes_on_the_results": {"caution": ["In HSE06 the perfect sheet's own level for trapped holes is deeper than this one or within 0.2 eV of it, so in this step the defect holds them little better, if at all."]}}, {"transition": "(0/-1)", "caution": "Some of these results are doubtful; see the notes after them.", "from_the_vacuum_eV": {"HSE06": -6.49, "screened hybrid": -6.49, "r²SCAN+rVV10": -6.37, "rev-vdW-DF2": -6.32, "r²SCAN+rVV10 with spin–orbit coupling": -6.27}, "above_the_valence_band_eV": {"HSE06": 0.57, "screened hybrid": 1.01, "r²SCAN+rVV10": 0.34, "rev-vdW-DF2": 0.2, "r²SCAN+rVV10 with spin–orbit coupling": 0.38}, "below_the_conduction_band_eV": {"HSE06": 1.62, "screened hybrid": 2.05, "r²SCAN+rVV10": 1.29, "rev-vdW-DF2": 1.02, "r²SCAN+rVV10 with spin–orbit coupling": 1.19}, "notes_on_the_results": {"caution": ["In rev-vdW-DF2 a carrier spreads over the cell, unlike in HSE06."]}}], "agreement_of_the_methods": "HSE06, r²SCAN+rVV10 and rev-vdW-DF2 agree on the sign of the formation energy from the elements, and span 0.55 eV, or 10% of the largest. HSE06, screened hybrid, r²SCAN+rVV10 and rev-vdW-DF2 agree on its charge at mid-gap. From the vacuum, the 3 functionals' (+1/0) levels span 0.27 eV, or 12% of HSE06's gap. From the vacuum, the 4 functionals' (0/-1) levels span 0.17 eV, or 8% of HSE06's gap.", "states": [{"charge": 1, "method": "HSE06", "net_spin_μB": 2, "structure": "One Ir lies 0.16 Å along the normal and 0.13 Å sideways from a site of Hf, with 6 S at 2.24, 2.39 (×2), 2.43 (×2) and 2.52 Å and 6 Hf at 3.60 (×2), 3.65 (×2) and 3.74 (×2) Å.", "largest_moments_μB": ["Ir 0.84", "S 0.41", "S 0.12", "S 0.12", "S 0.07", "S 0.07"], "Bader_charges_e": ["Ir +0.77"], "one_electron_levels_in_the_gap_eV": {"HSE06": ["0.55: down, empty, 58% on S, 33% on Ir, 9% on Hf", "0.67: down, empty, 54% on S, 39% on Ir, 8% on Hf"]}, "charge_correction_eV": 0.47, "nearest_atoms": ["Ir 0.00 0.00 0.13", "S 1.63 -0.94 1.35", "S -1.76 1.02 -1.36", "S -0.11 2.04 1.37", "S -1.82 -0.92 1.37", "S 1.57 1.05 -1.40", "S -0.13 -1.88 -1.41", "Hf 1.69 -3.16 -0.15", "Hf 3.58 0.11 -0.15", "Hf -1.94 3.19 -0.06", "Hf -3.74 0.08 -0.06", "Hf -1.94 -3.09 -0.03", "Hf 1.70 3.22 -0.03"], "next_states_found": [{"higher_by_eV": {"HSE06": 0.11}, "net_spin_μB": 0, "structure": "One Ir lies 0.17 Å along the normal and 0.15 Å sideways from a site of Hf, with 6 S at 2.25, 2.38 (×2), 2.42 (×2) and 2.53 Å and 6 Hf at 3.57 (×2), 3.65 (×2) and 3.76 (×2) Å. Its moments are opposed (a broken-symmetry state), so this isn't a true gap between multiplets."}]}, {"charge": 0, "method": "HSE06", "net_spin_μB": 1, "structure": "One Ir lies on a site of Hf, with 6 S at 2.40 (×4) and 2.45 (×2) Å and 6 Hf at 3.59 (×5) and 3.61 Å.", "largest_moments_μB": ["Ir 0.62", "S 0.07", "S 0.06", "S 0.06", "S 0.06"], "Bader_charges_e": ["Ir +0.73"], "one_electron_levels_in_the_gap_eV": {"HSE06": ["0.81: down, empty, 50% on Ir, 40% on S, 10% on Hf"], "r²SCAN+rVV10 with spin–orbit coupling": ["0.14: empty"]}, "nearest_atoms": ["Ir 0.00 0.00 0.00", "S -0.01 -1.96 -1.38", "S -1.71 0.98 -1.37", "S 1.71 -0.97 1.39", "S 0.01 1.97 1.39", "S 1.71 0.99 -1.44", "S -1.71 -0.99 1.44", "Hf 1.80 3.11 -0.05", "Hf 3.59 0.01 -0.05", "Hf -1.81 -3.10 0.05", "Hf -3.59 0.00 0.06", "Hf 1.80 -3.12 0.00", "Hf -1.80 3.13 0.01"]}, {"charge": -1, "method": "HSE06", "net_spin_μB": 0, "structure": "One Ir lies on a site of Hf, with 6 S at 2.44 Å and 6 Hf at 3.53 (×4) and 3.54 (×2) Å.", "Bader_charges_e": ["Ir +0.56"], "one_electron_levels_in_the_gap_eV": {"HSE06": [], "r²SCAN+rVV10 with spin–orbit coupling": ["0.25 (×2): filled"]}, "charge_correction_eV": 0.47, "nearest_atoms": ["Ir 0.00 0.00 0.00", "S 1.72 0.99 -1.43", "S 0.00 1.98 1.43", "S -1.71 0.99 -1.43", "S 1.72 -0.99 1.43", "S 0.00 -1.98 -1.43", "S -1.72 -0.99 1.44", "Hf -1.76 -3.05 0.00", "Hf 1.77 -3.05 0.00", "Hf -3.53 0.01 0.00", "Hf -1.76 3.06 0.00", "Hf 3.54 0.00 0.00", "Hf 1.77 3.06 0.00"]}], "run_times": ["r²SCAN+rVV10 single point in our DFT code (36 atoms): 14 s on 4 vCPUs (AMD EPYC).", "r²SCAN+rVV10 rough relaxations of the search, up to eight in turn, in our DFT code, 14 runs (36 atoms): 39 to 1,153 s each on 4 vCPUs (AMD EPYC 9755).", "relaxations with a learned potential, and not DFT (36 atoms): 4 s on one shared H100.", "r²SCAN+rVV10 single point in our DFT code, 5 runs (108 atoms): 45 to 257 s each on 16 vCPUs (AMD EPYC, AMD EPYC 9755).", "r²SCAN+rVV10 relaxation in our DFT code, 8 runs (108 atoms): 187 to 1,057 s each on 16 vCPUs (AMD EPYC 9755, Intel Xeon 6975P-C).", "HSE06 single point in our DFT code (108 atoms): 17 s on one H200.", "HSE06 relaxation in our DFT code, 9 runs (108 atoms): 13 to 52 s each on one H100.", "HSE06 search for a lower electronic state in our DFT code, 3 runs (108 atoms): 41 to 76 s each on one H100.", "r²SCAN+rVV10 search for a lower electronic state in our DFT code, 3 runs (108 atoms): 553 to 886 s each on 16 vCPUs (AMD EPYC 9755, Intel Xeon 6975P-C).", "screened hybrid single point in our DFT code (108 atoms): 819 s on 16 vCPUs (AMD EPYC).", "screened hybrid single point with a search for a lower electronic state in our DFT code, 3 runs (108 atoms): 78 to 229 s each on one H100.", "rev-vdW-DF2 single point in our DFT code (108 atoms): 30 s on 16 vCPUs (AMD EPYC).", "rev-vdW-DF2 relaxation with a search for a lower electronic state in our DFT code, 3 runs (108 atoms): 153 to 432 s each on 16 vCPUs (AMD EPYC 9755, Intel Xeon 6975P-C).", "r²SCAN+rVV10 spin–orbit single point in our DFT code (108 atoms): 107 s on 32 vCPUs (AMD EPYC).", "r²SCAN+rVV10 spin–orbit single point with a search for a lower electronic state in our DFT code, 3 runs (108 atoms): 27 to 49 s each on one H100."]}